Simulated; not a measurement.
{"formula": "MgWO4", "space_group": "P2/c", "property": "the optical frequencies, with the atoms that move in each", "method": {"name": "lattice dynamics at Γ, starting from the crystal as relaxed in HSEsol", "program": "our DFT code", "run_in": "HSEsol", "as_run": ["Our DFT code calculated the vibrations at Γ by perturbation theory in HSEsol, for the relaxed crystal. The force constants come from a coarser k-mesh than usual, and are corrected by the change that r²SCAN shows between the two."], "in_general": "The harmonic frequencies at the zone centre of the primitive cell are calculated in the ground state's own method and magnetic order, for a metal or an insulator. They leave out the longitudinal shift, anharmonicity and the rest of the zone, so they can't show that a crystal is stable. Against 15 or more crystals' measurements, r²SCAN's and HSE06's highest frequency was typically 2 or 3% off, more if soft. Our DFT code gives the force constants, or VASP the forces on displaced atoms, from which our own scripts take them. The scripts impose the crystal's symmetry and the acoustic sum rule, and find the modes."}, "notes": ["Our DFT code calculated the vibrations at Γ by perturbation theory in HSEsol, for the relaxed crystal. The force constants come from a coarser k-mesh than usual, and are corrected by the change that r²SCAN shows between the two."], "structure": {"cell": {"a": 4.661, "b": 5.635, "c": 4.886, "beta": 90.6}, "sites": [["Mg", "2e", 0, 0.1723, 0.25], ["W", "2f", 0.5, 0.6822, 0.25], ["O", "4g", 0.2431, 0.123, 0.6004], ["O", "4g", 0.285, 0.3934, 0.0635]], "relaxed_in": "HSEsol", "starting_structure": "a measured one from the Crystallography Open Database"}, "values": {"lowest_optical_vibration_at_Γ_in_cm⁻¹": 102, "highest_vibration_at_Γ_without_the_longitudinal_shift_in_cm⁻¹": 953}, "notes_on_the_results": {"notes": ["Optical vibrations at Γ in cm⁻¹, each with the element that has the largest share of its kinetic energy: 102 (90% W), 158 (78% W), 189 (52% O), 196 (72% O), 220 (51% O), 252 (75% O), 270 (84% Mg), 272 (81% Mg), 279 (82% O), 288 (55% Mg), 302 (73% O), 309 (69% Mg), 319 (94% O), 343 (95% O), 353 (89% O), 359 (68% Mg), 362 (95% O), 369 (63% Mg), 400 (71% O), 431 (96% O), 453 (98% O), 480 (95% O), 522 (96% O), 531 (98% O), 570 (99% O), 584 (89% O), 696 (97% O), 699 (95% O), 736 (97% O), 806 (89% O), 833 (91% O), 908 (99% O), 953 (96% O). In a polar crystal these are the transverse frequencies.", "Each element's frequency in cm⁻¹, if one of its atoms moved in every primitive cell, all in step, with the other atoms held, as a root mean square over sites and directions: Mg 307, W 266 and O 542. The root mean square of all the frequencies at Γ, with the three acoustic ones as zero, is 473 cm⁻¹."]}, "run_times": {"this_calculation": ["Our DFT code, HSEsol DFPT Γ-point phonons with their ground state (12 atoms, 36 k-points): 14 min on 16 vCPUs (Intel Xeon).", "Our DFT code, r²SCAN DFPT Γ-point phonons with their ground state, 2 runs (12 atoms): 42 s (36 k-points) and 3.1 min (72 k-points) on 16 vCPUs (Intel Xeon).", "Together these used 4.8 vCPU-hours."]}}